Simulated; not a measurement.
{"formula": "YRh2", "space_group": "Fd-3m", "property": "relaxed structure and ground state", "method": {"name": "r²SCAN", "program": "ABINIT 10.8.3", "in_general": "The crystal is relaxed with density functional theory in ABINIT, a plane-wave PAW code, using r²SCAN, a meta-GGA functional, with spin. DFT starts from a learned potential's guess (PET-MAD or PET-OMat) where that lies near the starting structure, and from the starting structure too where the guess goes far. A few collinear magnetic orders are tried wherever a moment survives, and the relaxation keeps the starting symmetry unless such an order lowers it. All this is at 0 K, for perfectly ordered crystals, without zero-point energy, spin–orbit coupling, a Hubbard U or long-range dispersion forces. ABINIT's PAW files are the JTH set, which was made with PBE."}, "values": {"volume_Å3_per_atom": 17.59, "density_g_per_cm3": 9.27, "formation_energy_eV_per_atom": -0.779, "band_gap_eV": 0.0, "magnetic_order": "none"}, "structure": {"origin_choice": 2, "cell": {"a": 7.502}, "sites": [["Y", "8a", 0.125, 0.125, 0.125], ["Rh", "16d", 0.5, 0.5, 0.5]], "relaxed_in": "r²SCAN", "starting_structure": "a measured one from the Crystallography Open Database", "before_relaxation": {"space_group": "Fd-3m", "origin_choice": 2, "cell": {"a": 7.488}, "sites": [["Y", "8a", 0.125, 0.125, 0.125], ["Rh", "16d", 0.5, 0.5, 0.5]]}}, "measured": ["Measured at an unlisted temperature: a = 7.488 Å (Transactions of the American Society for Metals 53, 479, 1961; COD 1537870). The relaxed volume is 0.6% larger."], "notes_on_the_results": {"notes": ["Relaxed YRh₂: space group Fd-3m, 6 atoms in the primitive cell, 17.59 Å³ per atom, 9.27 g/cm³", "Neighbours: Y has 12 Rh at 3.11 Å and 4 Y at 3.25 Å. Rh has 6 Rh at 2.65 Å and 6 Y at 3.11 Å [icosahedron].", "Formation energy: −0.779 eV per atom, from hcp Y (space group P6_3/mmc, ferromagnetic in r²SCAN, unlike the real metal; the moments lower it by about 40 meV per atom) and fcc Rh (space group Fm-3m).", "Magnetism: no moments. No lower state came from starting with parallel spins.", "Band gap (r²SCAN): none, so it is a metal. The density of states at the Fermi level, averaged over about 0.1 eV, is 0.48 per eV per atom."]}, "run_times": {"this_calculation": ["ABINIT, r²SCAN single point, 4 runs (6 atoms): from 38 s (6×6×6 k-mesh, light settings) to 94 s (6×6×6 k-mesh, spin-polarised, light settings) on 16 vCPUs, summing to 4.3 min.", "The learned potential PET-OMat, finite-difference Hessian to precondition DFT's relaxation (6 atoms): 11 s on 4 vCPUs (AMD EPYC).", "ABINIT, r²SCAN relaxation (6 atoms, 6×6×6 k-mesh, 2 steps): 2.0 min on 16 vCPUs (AMD EPYC).", "ABINIT, r²SCAN single point with band energies (6 atoms, 432 k-points, bands at 45 k-points): 81 s on 16 vCPUs (AMD EPYC).", "Together these used 2.0 vCPU-hours."]}}